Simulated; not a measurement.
{"material": "amorphous B₆₅Al₁₉Si₁₀Mg₆ oxide", "family": "silicate glasses and oxynitrides", "design": {"base": "B", "second": "Mg", "second_percent": 6, "third": "Si", "third_percent": 10, "fourth": "Al", "fourth_percent": 19, "nitrogen": 0}, "nominal_atomic_percent": {"Al": 7.54, "B": 25.79, "Mg": 2.38, "O": 60.32, "Si": 3.97}, "method": "The learned potential PET-MAD-S 1.6 cooled 6 melts of about 99 atoms (starting temperature 3100 to 3600 K) at 84 to 100 K/ps, with its pressure corrected to DFT's, to 45% of their starting temperature, and then to 300 K in a few ps. r²SCAN+rVV10 then relaxed each glass's atoms and volume at 0 K. Springs kept the hot anions from pairing. So fast a quench leaves more disorder than a real glass has, and the composition may really crystallise or unmix. VASP then calculated the cells in r²SCAN+rVV10 at one k-point, without spin. A learned potential proposes how the ions follow a strain or a field, and directions in which it slides are pinned. That can leave one cell's modulus a fifth too high. The moduli are Voigt's averages, an upper bound. Neighbours are counted within 1.32 times the cation's usual distance to its three nearest anions, and their means are over the cations. The mean bond length averages each kind of bond's median. The formation energy is from the elements' crystals and molecules, with no correction. The electrons' responses are plain r²SCAN's. The spectrum is of independent electrons on a finer mesh, with the empty bands raised by HSE06's shift. Tauc's line is fitted where α is 30,000 to 200,000 per cm, and no gap is given where it ends well below the cells' lowest transitions. The index is at 633 nm, from ε∞ in a finite field, with that spectrum's dispersion.", "check_against_measurements": {"summary": "Against measurements on dense films and bulk glasses of oxides and oxynitrides, this method's mean error, and its root-mean-square error in a change, were: density 1% low and 5% (45 cases); Young's modulus 18% low and 21% (29 cases); index 1% high and 3% (34 cases); dielectric constant κ 3% low and 37% (76 cases); Tauc gap 13% low and 23% (31 cases, and 1 with no value). Over amorphous materials of all sorts, they were 1% high and 2% for 50 bond lengths, and 1% high and 13% for 53 coordination numbers. No formation energy or thermal conductivity was compared.", "properties": {"density": {"bar": "met", "least_change_taken_as_resolved": "12%"}, "Young's modulus": {"bar": "missed, with an error in a change of 21% (23% among films), against a bar of 11% and 64% for predicting no change", "least_change_taken_as_resolved": "26%"}, "refractive index": {"bar": "missed, with an error in a change of 4.1% among films, against a bar of 3.5% and 19% for predicting no change", "least_change_taken_as_resolved": "7%"}, "dielectric constant κ": {"bar": "missed, with an error in a change of 37% (45% among films), against a bar of 15% and 90% for predicting no change", "least_change_taken_as_resolved": "57%"}, "Tauc gap": {"bar": "missed, with an error in a change of 23%, against a bar of 9% and 39% for predicting no change", "least_change_taken_as_resolved": "26%"}, "mean bond length": {"bar": "missed, with an error in a change of 2.7% among films, against a bar of 2% and 22% for predicting no change", "least_change_taken_as_resolved": "4%"}, "mean coordination number": {"bar": "missed, with an error in a change of 13% (15% among films), against a bar of 10% and 69% for predicting no change", "least_change_taken_as_resolved": "17%"}}}, "density_g_per_cm3": {"mean": 2.098, "standard_error": 0.021, "cells": 6}, "youngs_modulus_gpa": {"mean": 42.89, "standard_error": 3.236, "cells": 6}, "refractive_index": {"mean": 1.49, "standard_error": 0.003, "cells": 4}, "static_dielectric_constant": {"mean": 4.148, "standard_error": 0.053, "cells": 4}, "tauc_gap_ev": {"mean": 7.329, "standard_error": 0.048, "cells": 4}, "mean_coordination": {"mean": 3.449, "standard_error": 0.025, "cells": 6}, "mean_bond_length_angstrom": {"mean": 1.545, "standard_error": 0.003, "cells": 6}, "formation_energy_ev_per_atom": {"mean": -2.713, "standard_error": 0.004, "cells": 6}, "neighbours": {"Al": {"O": {"number": 4.133, "median_distance_angstrom": 1.745}}, "B": {"O": {"number": 3.007, "median_distance_angstrom": 1.368}}, "Mg": {"O": {"number": 5.143, "median_distance_angstrom": 2.046}}, "O": {"Al": {"number": 0.518, "median_distance_angstrom": 1.745}, "B": {"number": 1.281, "median_distance_angstrom": 1.368}, "Mg": {"number": 0.201, "median_distance_angstrom": 2.046}, "Si": {"number": 0.267, "median_distance_angstrom": 1.624}}, "Si": {"O": {"number": 4.0, "median_distance_angstrom": 1.624}}}, "spectrum": {"note": "Near and below the gap it includes the defect states that so fast a quench leaves.", "photon_energy_ev": [6.3, 6.8, 7.3, 7.8, 8.3, 8.8, 9.3, 9.8, 10.3], "epsilon_2": [0.0, 0.007, 0.031, 0.088, 0.232, 0.518, 1.063, 1.675, 1.99]}, "notes_on_the_results": {"remarks": ["HSE06's highest filled and lowest empty levels at Γ, which may be a defect's, lie 6.55, 6.52, 6.57, 6.46 eV apart in the cells. It puts the six levels on each side of the gap 1.14 eV further apart, on average, than r²SCAN does.", "Tauc's line is fitted to the cells' mean r²SCAN spectrum of independent electrons, raised by that much, where α is 30,000 to 200,000 cm⁻¹. α first reaches 10,000 cm⁻¹ at 7.50 eV and 100,000 cm⁻¹ at 8.70 eV.", "The cells' own indices are 1.498, 1.486, 1.489, 1.486, and those cells' mean density is 2.083 g/cm³."]}, "run_times": ["melt and quench on the learned potential PET-MAD-S 1.6, 6 runs (96 to 101 atoms): 3,351 to 4,782 s each on 4 vCPUs (AMD EPYC, Intel Xeon).", "r²SCAN+rVV10 relaxation in VASP, 6 runs (96 to 101 atoms): 247 to 901 s each on 16 vCPUs (AMD EPYC, Intel Xeon).", "r²SCAN response to a field in VASP, 4 runs (96 to 101 atoms): 676 to 1,001 s each on 16 vCPUs (AMD EPYC, Intel Xeon).", "r²SCAN response to a field in VASP (again, by damped steps, as the Born charges had missed their sum rule) (101 atoms): 886 s on 16 vCPUs (Intel Xeon).", "r²SCAN+rVV10 force constants in VASP, 4 runs (96 to 101 atoms): 433 to 612 s each on 16 vCPUs (AMD EPYC, Intel Xeon).", "r²SCAN+rVV10 elastic constants in VASP, 6 runs (96 to 101 atoms): 589 to 1,099 s each on 16 vCPUs (AMD EPYC, Intel Xeon).", "HSE06 levels in VASP, 4 runs (96 to 101 atoms): 105 to 162 s each on 16 vCPUs (AMD EPYC, Intel Xeon).", "r²SCAN optical spectrum in VASP, 4 runs (96 to 101 atoms): 354 to 753 s each on 16 vCPUs (AMD EPYC, Intel Xeon)."]}